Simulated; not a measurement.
{"formula": "C16H13BrN2O3", "space_group": "Cc", "property": "relaxed structure and formation energy", "method": {"name": "r²SCAN+rVV10", "program": "dft", "known_error": "On molecular and organic crystals with hydrogen in our tests, none with a Hubbard U, it put 14 formation energies 0.1 eV per atom below their measured enthalpies, and made volumes 5% too small, on average. Its competing phases and elements may have used any of our builds. Put on one zero, their energies agreed within 0.13 meV per atom in nine of ten, but about one magnetic run in fifty ended in another state."}, "notes": ["The hull is built from a list of measured and predicted phases of these elements, in the same method. Most of those were relaxed by a learned potential and then loosely by DFT, which in a few left the potential's cell as it was.", "The formation energy leaves out zero-point energy, which matters with so much hydrogen, and in our tests those of compounds rich in N–H bonds lay 0.06 to 0.19 eV per atom below their measured enthalpies.", "The cohesive energy is relative to free atoms, and not to free molecules.", "An organic compound can lie far above the hull and still keep, since its bonds change only over high barriers.", "The groups are judged by their atoms' distances, and leave out bonds to metals.", "A label such as C1 counts that element's sites, in the structure's order.", "The formation energy is relative to graphite, H₂ molecules, O₂ molecules, N₂ molecules and solid Br₂.", "Our list of phases has no other structure of this formula, so none was compared.", "In a crystal of molecules, the gap in r²SCAN+rVV10 was typically 35 to 45% narrower than by G₀W₀ in our tests."], "values": {"formation_energy_eV_per_atom": -0.146, "energy_above_hull_meV_per_atom": 275, "cohesive_energy_eV_per_atom": 5.1, "band_gap_eV": 2.52, "gap_is_direct": false, "least_direct_gap_eV": 2.64, "density_g_per_cm3": 1.72, "volume_Å3_per_atom": 9.97, "magnetic_order": "none", "covalent_groups_of_non_metals_per_formula_unit": {"C16H11BrN2O2": 1, "H2O": 1}, "dimensions_of_bonding": 0, "is_polar": true, "nearest_neighbours_Å": {"H–O": 0.97, "H–N": 1.05, "C–H": 1.08, "C–O": 1.25, "C–N": 1.29, "C–C": 1.36, "C–Br": 1.9}, "neighbours": {"C1, C2, C4, C6, C11, C12, C13, C14 and C16": "1 H at 1.08 Å and 2 C at 1.36 to 1.42 Å (C–C–C 106 to 122°)", "C3 and C10": "3 C at 1.40 to 1.45 Å", "C5 and C7": "1 O at 1.36 to 1.37 Å and 2 C at 1.36 to 1.46 Å", "C8": "1 O at 1.25 Å, 1 N at 1.35 Å and 1 C at 1.46 Å", "C9": "1 H at 1.09 Å, 1 N at 1.29 Å and 1 C at 1.45 Å (N–C–C 120°)", "C15": "2 C at 1.39 Å (122° apart) and 1 Br at 1.90 Å", "H1, H2, H6, H7, H8, H9, H10, H11, H12 and H13": "1 C at 1.08 to 1.09 Å", "H3": "1 N at 1.05 Å, facing 1 O at 1.73 Å (N–H···O 165°)", "H4 and H5": "1 O at 0.97 to 0.98 Å, facing 1 O at 1.80 to 1.88 Å (O–H···O 160 to 167°)", "O1": "2 C at 1.36 and 1.37 Å (106° apart)", "O2": "1 C at 1.25 Å", "O3": "2 H at 0.97 and 0.98 Å (105° apart)", "N1": "1 H at 1.05 Å, 1 C at 1.35 Å and 1 N at 1.36 Å (C–N–N 117°)", "N2": "1 C at 1.29 Å and 1 N at 1.36 Å (C–N–N 117°)", "Br": "1 C at 1.90 Å"}, "lowest_mixture_of_other_formulas": [{"formula": "C", "share_of_atoms": 0.457}, {"formula": "NH3·H2O", "space_group": "Pbca", "share_of_atoms": 0.2, "formation_energy_eV_per_atom": -0.675}, {"formula": "H2O", "space_group": "R-3", "share_of_atoms": 0.171, "formation_energy_eV_per_atom": -1.067, "structure_is_from": "the Materials Project"}, {"formula": "NH4Br", "space_group": "P-43m", "share_of_atoms": 0.171, "formation_energy_eV_per_atom": -0.6, "structure_is_from": "the Materials Project"}], "energy_above_that_mixture_meV_per_atom": 275}, "structure": {"cell": {"a": 24.923, "b": 4.609, "c": 12.3, "beta": 99.04}, "sites": [["C", "4a", 0, -0.0078, 0], ["C", "4a", 0.004, 0.0803, 0.3059], ["C", "4a", 0.0429, 0.1899, 0.004], ["C", "4a", 0.0464, 0.1163, 0.8072], ["C", "4a", 0.0642, 0.2494, 0.9071], ["C", "4a", 0.0737, 0.3624, 0.0875], ["C", "4a", 0.1095, 0.4843, 0.5369], ["C", "4a", 0.148, 0.2644, 0.5847], ["C", "4a", 0.2367, 0.228, -0.0063], ["C", "4a", 0.2754, 0.4516, 0.0372], ["C", "4a", 0.2809, 0.4579, 0.6473], ["C", "4a", 0.3087, 0.4222, 0.4686], ["C", "4a", 0.3189, 0.2499, 0.6873], ["C", "4a", 0.3482, 0.2199, 0.5088], ["C", "4a", 0.353, 0.1379, 0.6184], ["C", "4a", 0.4809, 0.3604, 0.9004], ["H", "4a", 0.0655, 0.159, 0.7356], ["H", "4a", 0.0703, 0.3753, 0.1737], ["H", "4a", 0.1723, 0.1734, 0.4324], ["H", "4a", 0.1717, 0.4408, 0.2699], ["H", "4a", 0.1801, 0.1119, 0.2499], ["H", "4a", 0.2333, 0.1726, 0.9065], ["H", "4a", 0.2548, 0.4477, 0.2006], ["H", "4a", 0.3038, 0.4833, 0.3826], ["H", "4a", 0.3228, 0.1753, 0.7717], ["H", "4a", 0.3749, 0.1303, 0.4558], ["H", "4a", 0.448, 0.2046, 0.895], ["H", "4a", 0.4824, 0.4406, 0.0727], ["H", "4a", 0.4884, 0.3053, 0.7306], ["O", "4a", 0.1046, 0.4508, 0.9269], ["O", "4a", 0.1544, 0.2222, 0.6859], ["O", "4a", 0.188, 0.2658, 0.3051], ["N", "4a", 0.1739, 0.1116, 0.5147], ["N", "4a", 0.2088, 0.0985, 0.0587], ["Br", "4a", 0.4077, 0.129, 0.1783]], "relaxed_in": "r²SCAN+rVV10", "before_relaxation": {"source": "a measured one from the Crystallography Open Database", "space_group": "Cc", "cell": {"a": 25.059, "b": 4.672, "c": 12.617, "beta": 99.17}, "sites": [["C", "4a", 0, 0.0111, 0], ["C", "4a", 0.0073, 0.0683, 0.3128], ["C", "4a", 0.0439, 0.2012, 0.0064], ["C", "4a", 0.0508, 0.1182, 0.8165], ["C", "4a", 0.0671, 0.2512, 0.9145], ["C", "4a", 0.0739, 0.3726, 0.0894], ["C", "4a", 0.1111, 0.4854, 0.5429], ["C", "4a", 0.1505, 0.2696, 0.5913], ["C", "4a", 0.2394, 0.2111, 0.0024], ["C", "4a", 0.2793, 0.4314, 0.0426], ["C", "4a", 0.2867, 0.4808, 0.6501], ["C", "4a", 0.3107, 0.4451, 0.473], ["C", "4a", 0.3258, 0.2767, 0.6867], ["C", "4a", 0.3505, 0.245, 0.5095], ["C", "4a", 0.3577, 0.1649, 0.6165], ["C", "4a", 0.482, 0.3793, 0.9023], ["H", "4a", 0.0677, 0.1514, 0.7573], ["H", "4a", 0.0687, 0.3841, 0.1606], ["H", "4a", 0.1735, 0.166, 0.4538], ["H", "4a", 0.1772, 0.4085, 0.2854], ["H", "4a", 0.1883, 0.1152, 0.2695], ["H", "4a", 0.2335, 0.1628, 0.93], ["H", "4a", 0.2655, 0.441, 0.197], ["H", "4a", 0.3048, 0.4972, 0.4009], ["H", "4a", 0.3304, 0.2156, 0.7577], ["H", "4a", 0.3719, 0.1668, 0.463], ["H", "4a", 0.4527, 0.2545, 0.8961], ["H", "4a", 0.4834, 0.4747, 0.0596], ["H", "4a", 0.4945, 0.3384, 0.7486], ["O", "4a", 0.1085, 0.4463, 0.9361], ["O", "4a", 0.1564, 0.2289, 0.6899], ["O", "4a", 0.1895, 0.2573, 0.3116], ["N", "4a", 0.1766, 0.1222, 0.5231], ["N", "4a", 0.2125, 0.0856, 0.0672], ["Br", "4a", 0.4126, 0.1007, 0.1706]]}}, "measured": ["Measured at 100 K: a = 25.059 Å, b = 4.672 Å, c = 12.617 Å and β = 99.17° (Acta Crystallographica E, 2012; COD 2235479). The relaxed volume is 4.3% smaller. In the measured cell, the relaxed fractional coordinates put every atom but H within 0.22 Å of its measured place, and every H within 0.34 Å. A measured place of H is often rough, above all where it was found with X-rays, which hardly see H and put it too near the atom that it is bonded to."], "notes_on_the_results": {"notes": ["DFT reaches this structure both by itself and after a learned potential has taken the relaxation's first steps. No distortion of lower symmetry was looked for, except any that an order of spins or orbitals brings, so the crystal may be unstable against one.", "The strongest bonds, judged by their lengths, form separate C₁₆H₁₁O₂N₂Br and H₂O groups, and the shortest contact between those is H–O at 1.73 Å. Between atoms other than H it is O–O at 2.74 Å.", "No moments survive from a start with parallel spins.", "The band gap is indirect, from a point near k = (0, 0.4, 0) to the zone-boundary point k = (1, 0, 0). The least direct gap lies at a point near k = (0, 0.37, 0). Here k is in the reciprocal axes of the conventional cell."]}, "run_times": {"relaxation_and_ground_state": ["The learned potential PET-MAD, first guess at the structure, which DFT may not use (70 atoms): 67 s on 4 vCPUs (AMD EPYC).", "r²SCAN+rVV10 single point, 2 runs (70 atoms, 15 k-points, spin-polarised): 22 to 23 s each on 16 vCPUs (AMD EPYC).", "r²SCAN+rVV10 relaxation, 4 runs (70 atoms): from 33 s (10 k-points, 11 steps) to 69 s (15 k-points, 14 steps) on 16 vCPUs, summing to 3.4 min.", "r²SCAN+rVV10 single point with band energies, 4 runs (70 atoms, 15 k-points): from 16 s (bands at 11 k-points) to 50 s (bands at 39 k-points) on 16 vCPUs (AMD EPYC), summing to 1.9 min.", "Together these used 1.7 vCPU-hours."]}}